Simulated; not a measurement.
{"formula": "CaLaZn4", "space_group": "Imm2", "property": "plasma frequency and Fermi velocity", "method": {"name": "r²SCAN", "program": "The DFT code and BoltzTraP2 26.3.1", "known_error": "In our tests on 28 metals, its plasma frequencies missed the measured ones by 13% in the median and were mostly too high, most of all in the magnets Fe and FeSn, at 1.7 and 2.6 times the measured."}, "notes": ["BoltzTraP2 interpolated the bands from 317 irreducible k-points. The sums over the Fermi surface are at 300 K, without spin–orbit coupling. The plasma frequency is Drude's, unscreened. All electrons are taken to have one mean free path λ, which isn't calculated. Correlations that make electrons heavier are left out."], "values": {"plasma_frequency_eV": 3.55, "rms_fermi_velocity_1e5_m_per_s": 3.61, "resistivity_times_mean_free_path_1e-16_ohm_m2": 17.0, "lowest_plasma_frequency_eV": 3.25, "highest_plasma_frequency_eV": 3.92, "resistivity_times_mean_free_path_along_best_axis_1e-16_ohm_m2": 15.3, "resistivity_times_mean_free_path_along_worst_axis_1e-16_ohm_m2": 18.1}, "structure": {"cell": {"a": 4.599, "b": 7.463, "c": 7.543}, "sites": [["Ca", "2a", 0, 0, 0], ["La", "2b", 0, 0.5, 0.081], ["Zn", "4d", 0, 0.1906, 0.3701], ["Zn", "4d", 0, 0.3021, 0.6999]], "relaxed_in": "r²SCAN", "starting_structure": "a calculated one from the Open Quantum Materials Database"}, "ground_state": {"method": "r²SCAN", "program": "dft", "energy_above_hull_meV_per_atom": 0, "magnetic_order": "none"}, "notes_on_the_results": {"notes": ["The plasma frequency is 3.92 eV along a, 3.45 along c and 3.25 along b, with a root mean square of 3.55. On their own k-mesh, these sums have 0.80 states per eV and atom at the Fermi level.", "The resistivity times λ is 15.3 × 10⁻¹⁶ Ω m² along a, 18.0 along c and 18.1 along b, with a harmonic mean of 17.0."]}, "run_times": {"this_property": ["r²SCAN single point with band energies (6 atoms, 360 k-points, bands at 106 k-points): 29 s on 4 vCPUs (AMD EPYC).", "r²SCAN single point with band energies, 2 runs (6 atoms, 360 k-points): 15 s (bands at 317 k-points) and 20 s (bands at 320 k-points) on 16 vCPUs (AMD EPYC).", "BoltzTraP2, band interpolation and Boltzmann transport, 2 runs (6 atoms, 4 bands): 5 s (317 irreducible k-points) and 6 s (106 irreducible k-points) on 4 vCPUs (AMD EPYC).", "Together these used 12 vCPU-minutes."]}}